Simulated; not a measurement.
{"material": "amorphous SiO₂/largely crystalline HfO₂ with an oxide layer of 75% Zr and 25% Sn", "family": "dipole layers between amorphous silica and largely crystalline hafnia", "design": {"dopant": "Zr", "codopant": "Sn", "share": 25}, "added_cations_1e14_per_cm2": {"Sn": 1.81, "Zr": 5.44}, "method": "Learned potentials made this structure. NEP89 quenched the two films, and PET-MAD relaxed them, and then, with every mass set to 25 u, melted the middle of the stack at 5000 K, held it at 3200 K for 4.5 ps, cooled it to 1400 K in 9 ps and then to 100 K, and relaxed it. r²SCAN at 500 eV (PAW, Γ point, dipole correction) then relaxed it for up to 12 steps, towards 0.12 eV/Å. Atoms tagged 0 stayed where the potentials put them, and those tagged 2 moved as one body. The undoped stacks' and crystalline oxides' values were calculated beforehand in the DFT code, with the same PAW files. A threshold shift is the vacuum step of a blank, which is the same stack with a layer of HfO₂, less this stack's.", "check_against_measurements": "This method missed its check: for six elements, differences between mean shifts were 0.32 V off, where 0.25 was allowed and predicting no change gives 0.44. That supports a large change's direction, and not its size. The other quantities are unchecked. No measured shift was compared for Sn. No measured shift was compared for Zr.", "limits": "There is no silicon channel, gate metal or fixed charge, and the layer was put at the interface by hand. The potentials have no explicit long-range electrostatics. PET-MAD's energies favour large dipoles more than r²SCAN's do, so it probably exaggerates differences between layers. The slab's free faces can set its gap. The melt's height is fixed by an assumed volume for each oxide, which the added thickness mostly repeats.", "note": "This is one small glass. Its step scatters from glass to glass by 0.6 to 1.2 V, depending on the layer, so only the mean of many is a prediction. A state's shares are as the DFT code divides it among the atoms, and another division would give other shares.", "zero_of_the_shifts": "The blank only adds HfO₂ to HfO₂, which should shift nothing, yet its vacuum step lies 0.26 ± 0.05 V from that of the stack with no layer, for an unknown cause. So the zero of these shifts is unsure by about that much, and those from the blank were mostly more negative than the measured ones. This layer's mean shift is negative from the blank and positive from the stack with no layer, so the calculation doesn't show which way it moves a threshold.", "threshold_shift_of_all_cells_V": {"mean": -0.15, "standard_error": 0.069, "cells": 124, "mean_from_the_stack_with_no_layer": 0.107}, "r2SCAN": {"vacuum_step_hafnia_less_silica_eV": -2.407, "slab_gap_eV": 3.219, "highest_filled_state_shares": {"O": 0.55, "Si": 0.03, "Hf": 0.0, "Zr": 0.0, "Sn": 0.42}, "lowest_empty_state_shares": {"O": 0.5, "Si": 0.01, "Hf": 0.07, "Zr": 0.17, "Sn": 0.26}, "threshold_shift_V": 1.236, "largest_force_left_eV_per_angstrom": 0.091, "dopants": {"Sn": {"effective_coordination_number": 3.46, "oxygen_bond_angstrom": 2.038, "share_of_its_oxygens_on_Si": 0.43, "share_of_its_oxygens_on_Hf": 0.43}, "Zr": {"effective_coordination_number": 5.35, "oxygen_bond_angstrom": 2.091, "share_of_its_oxygens_on_Si": 0.19, "share_of_its_oxygens_on_Hf": 0.65}}, "Si_O_Si_bridges": 42, "oxygens_on_one_Si": 12, "O_O_bonds": 1}, "structure_from_the_learned_potentials": {"cell_angstrom": [10.5, 10.5, 29.0], "elements": "O O O O O Si Si O O O O O O O Si O O Si O O O Si Si Si Si O O Si O O O Si O Si O O O O O O O Si O O O Si O Si O O Si Si O O Si O Si O O Si Si O O O Si O Si O O Si O Si Hf Hf Hf Hf Hf O O O O Hf O O Hf O Hf Hf Hf O O O O Hf O Hf O O O O O O O O O O O O O O O Hf Hf O Hf O Hf O O O Hf O Hf O O O O Hf O Hf O Hf Hf Hf O O O O O O O O O Hf O Zr O Zr O O Zr O Zr O O Zr O O O Sn O O O Zr Sn O O O", "tags": "111011110011111000011110100010110000011011011000010000010010110001100001212121212122212122111222111222212211211212212212111122111111212212212211111111111111111111111111", "positions_angstrom": [[3.376, 0.742, 12.435], [2.6, 9.578, 10.591], [2.08, 4.513, 9.989], [6.349, 4.383, 5.662], [6.873, 9.025, 9.093], [8.467, 6.417, 15.112], [1.715, 4.417, 11.612], [5.373, 7.807, 11.299], [3.03, 7.819, 6.014], [0.044, 4.913, 8.392], [10.334, 0.29, 9.876], [7.738, 3.611, 11.87], [8.745, 9.683, 11.698], [5.816, 5.209, 11.438], [2.339, 10.038, 12.129], [4.617, 9.996, 6.182], [5.6, 1.878, 5.668], [1.66, 4.864, 8.449], [2.139, 3.711, 7.416], [3.976, 5.162, 14.588], [7.889, 7.06, 11.36], [6.138, 3.622, 11.512], [2.539, 9.669, 8.99], [7.954, 4.515, 5.926], [6.369, 6.625, 10.842], [3.749, 8.804, 8.363], [10.024, 2.492, 7.348], [2.183, 3.877, 5.795], [5.803, 2.827, 10.116], [4.959, 3.397, 7.741], [0.749, 10.467, 12.326], [9.24, 3.237, 11.349], [3.728, 3.622, 5.366], [8.817, 10.15, 6.062], [9.662, 0.844, 5.33], [1.021, 2.878, 5.2], [1.15, 9.013, 8.361], [3.556, 1.584, 9.475], [6.447, 6.443, 9.22], [2.187, 6.271, 7.853], [0.075, 4.105, 11.707], [3.702, 2.252, 13.024], [5.723, 0.973, 8.141], [9.621, 8.278, 9.712], [2.774, 0.784, 8.506], [6.803, 7.678, 8.213], [1.872, 5.429, 5.387], [10.202, 9.527, 8.845], [5.679, 7.827, 7.044], [5.178, 2.848, 12.581], [5.149, 3.364, 6.114], [10.038, 2.383, 5.72], [9.385, 9.998, 7.563], [8.171, 4.303, 7.542], [5.798, 0.552, 6.559], [3.771, 2.032, 14.64], [9.48, 3.697, 8.29], [8.848, 3.365, 5.18], [9.428, 1.742, 11.948], [4.233, 8.568, 6.849], [9.138, 8.09, 11.261], [9.108, 3.143, 9.738], [7.244, 10.468, 6.179], [8.555, 5.945, 5.41], [9.135, 7.288, 6.129], [2.525, 3.182, 12.362], [4.996, 2.23, 8.861], [8.223, 7.359, 7.488], [0.26, 7.228, 6.306], [1.817, 6.752, 6.342], [8.934, 8.699, 5.327], [9.914, 0.313, 11.446], [0.912, 1.356, 23.384], [5.148, 4.823, 19.668], [3.507, 3.106, 22.299], [0.01, 8.404, 19.678], [8.755, 6.606, 22.276], [1.302, 1.185, 17.933], [2.39, 4.854, 22.003], [1.039, 3.14, 19.637], [7.635, 4.856, 21.991], [10.176, 4.624, 16.44], [4.877, 3.11, 23.772], [7.32, 10.1, 23.809], [6.172, 1.354, 23.395], [6.55, 8.151, 17.905], [3.508, 6.607, 22.296], [7.701, 3.182, 18.297], [8.753, 10.105, 22.275], [2.064, 3.103, 23.82], [6.317, 3.222, 19.906], [0.093, 10.383, 15.159], [2.359, 8.789, 13.137], [6.172, 4.855, 23.392], [10.122, 3.105, 23.751], [0.916, 4.853, 23.386], [1.085, 10.123, 19.93], [6.764, 1.409, 18.334], [1.284, 5.168, 17.869], [4.917, 1.362, 21.814], [4.917, 8.356, 21.812], [7.321, 6.606, 23.807], [2.062, 6.606, 23.813], [3.762, 10.327, 20.122], [7.636, 8.355, 21.988], [10.164, 1.359, 21.794], [3.775, 3.093, 20.158], [3.604, 10.163, 16.432], [10.165, 8.36, 21.796], [6.29, 10.289, 16.412], [3.852, 4.596, 18.062], [6.173, 8.353, 23.391], [7.938, 6.629, 18.465], [7.32, 3.107, 23.809], [0.916, 8.357, 23.383], [3.807, 6.551, 20.045], [3.505, 10.109, 22.295], [4.876, 10.109, 23.767], [9.022, 8.439, 18.334], [2.061, 10.106, 23.816], [10.47, 1.39, 16.364], [3.974, 8.503, 18.337], [5.196, 1.46, 19.735], [6.39, 6.552, 19.953], [10.123, 6.607, 23.75], [4.876, 6.607, 23.772], [8.937, 2.825, 19.99], [5.328, 8.244, 19.776], [8.966, 6.416, 16.692], [2.701, 6.698, 18.3], [4.216, 6.665, 16.834], [0.109, 4.985, 19.776], [8.753, 3.106, 22.276], [10.315, 1.238, 19.678], [2.389, 1.358, 22.001], [10.164, 4.854, 21.798], [8.989, 10.182, 20.162], [2.391, 8.359, 22.002], [4.915, 4.86, 21.813], [1.17, 6.663, 19.922], [10.12, 10.111, 23.749], [7.636, 1.355, 21.998], [9.44, 5.161, 14.679], [7.62, 10.016, 18.245], [9.212, 4.757, 18.363], [3.04, 6.816, 13.84], [6.294, 10.006, 19.798], [4.941, 8.585, 16.304], [8.911, 7.843, 14.533], [5.841, 3.07, 16.336], [0.272, 8.572, 14.072], [6.876, 6.05, 15.209], [2.629, 10.105, 18.423], [1.484, 8.375, 18.096], [1.152, 3.125, 16.33], [2.388, 3.164, 18.141], [9.12, 6.589, 20.144], [9.296, 0.759, 17.887], [9.034, 2.951, 16.549], [5.925, 9.71, 10.752], [3.943, 1.629, 18.028], [6.63, 4.965, 18.008], [4.587, 8.011, 14.529], [5.287, 5.044, 15.989], [4.902, 1.315, 16.15], [10.342, 7.765, 12.256], [1.42, 7.185, 14.961], [2.185, 5.77, 12.331]]}, "structure_after_r2SCAN": {"cell_angstrom": [10.5, 10.5, 29.0], "elements": "O O O O O Si Si O O O O O O O Si O O Si O O O Si Si Si Si O O Si O O O Si O Si O O O O O O O Si O O O Si O Si O O Si Si O O Si O Si O O Si Si O O O Si O Si O O Si O Si Hf Hf Hf Hf Hf O O O O Hf O O Hf O Hf Hf Hf O O O O Hf O Hf O O O O O O O O O O O O O O O Hf Hf O Hf O Hf O O O Hf O Hf O O O O Hf O Hf O Hf Hf Hf O O O O O O O O O Hf O Zr O Zr O O Zr O Zr O O Zr O O O Sn O O O Zr Sn O O O", "tags": "111011110011111000011110100010110000011011011000010000010010110001100001212121212122212122111222111222212211211212212212111122111111212212212211111111111111111111111111", "positions_angstrom": [[3.332, 0.735, 12.477], [2.61, 9.59, 10.583], [2.08, 4.472, 9.963], [6.349, 4.383, 5.662], [6.872, 9.016, 9.104], [8.289, 6.438, 14.735], [1.654, 4.396, 11.549], [5.363, 7.798, 11.266], [3.03, 7.819, 6.014], [0.044, 4.913, 8.392], [10.306, 0.295, 9.863], [7.702, 3.598, 11.864], [8.742, 9.648, 11.69], [5.789, 5.201, 11.41], [2.302, 10.041, 12.111], [4.617, 9.996, 6.182], [5.6, 1.878, 5.668], [1.66, 4.864, 8.449], [2.139, 3.711, 7.416], [3.855, 5.081, 14.325], [7.877, 7.026, 11.338], [6.112, 3.618, 11.48], [2.537, 9.673, 8.978], [7.954, 4.515, 5.926], [6.352, 6.614, 10.817], [3.749, 8.804, 8.363], [10.024, 2.492, 7.348], [2.183, 3.877, 5.795], [5.803, 2.811, 10.1], [4.959, 3.397, 7.741], [0.723, 10.479, 12.28], [9.193, 3.217, 11.328], [3.728, 3.622, 5.366], [8.817, 10.15, 6.062], [9.662, 0.844, 5.33], [1.021, 2.878, 5.2], [1.15, 9.013, 8.361], [3.553, 1.588, 9.472], [6.439, 6.432, 9.202], [2.187, 6.271, 7.853], [0.032, 4.074, 11.68], [3.646, 2.284, 12.959], [5.723, 0.973, 8.141], [9.588, 8.275, 9.673], [2.76, 0.786, 8.502], [6.803, 7.678, 8.213], [1.872, 5.429, 5.387], [10.202, 9.527, 8.845], [5.679, 7.827, 7.044], [5.136, 2.842, 12.537], [5.149, 3.364, 6.114], [10.038, 2.383, 5.72], [9.385, 9.998, 7.563], [8.171, 4.303, 7.542], [5.798, 0.552, 6.559], [3.7, 2.178, 14.588], [9.48, 3.697, 8.29], [8.848, 3.365, 5.18], [9.372, 1.722, 11.935], [4.233, 8.568, 6.849], [9.114, 8.064, 11.212], [9.076, 3.122, 9.724], [7.244, 10.468, 6.179], [8.555, 5.945, 5.41], [9.135, 7.288, 6.129], [2.462, 3.174, 12.3], [4.987, 2.226, 8.847], [8.223, 7.359, 7.488], [0.26, 7.228, 6.306], [1.817, 6.752, 6.342], [8.934, 8.699, 5.327], [9.878, 0.303, 11.423], [0.772, 1.374, 22.994], [5.0, 4.844, 19.28], [3.367, 3.124, 21.909], [-0.107, 8.433, 19.296], [8.615, 6.624, 21.886], [1.204, 1.237, 17.533], [2.25, 4.873, 21.613], [0.914, 3.156, 19.238], [7.495, 4.875, 21.601], [10.054, 4.678, 16.03], [4.737, 3.128, 23.382], [7.18, 10.119, 23.419], [6.032, 1.373, 23.005], [6.43, 8.165, 17.564], [3.368, 6.626, 21.906], [7.514, 3.225, 17.814], [8.613, 10.124, 21.885], [1.924, 3.122, 23.43], [6.183, 3.265, 19.483], [-0.012, 10.344, 14.939], [2.27, 8.773, 13.097], [6.032, 4.874, 23.002], [9.982, 3.124, 23.361], [0.776, 4.872, 22.996], [0.945, 10.164, 19.52], [6.671, 1.406, 18.023], [1.171, 5.166, 17.505], [4.777, 1.38, 21.424], [4.777, 8.374, 21.422], [7.181, 6.624, 23.417], [1.922, 6.625, 23.422], [3.621, 10.346, 19.743], [7.496, 8.374, 21.598], [10.024, 1.378, 21.404], [3.644, 3.13, 19.787], [3.562, 10.18, 16.084], [10.025, 8.378, 21.406], [6.253, 10.301, 16.075], [3.78, 4.545, 17.615], [6.033, 8.372, 23.001], [7.809, 6.647, 18.105], [7.18, 3.125, 23.419], [0.776, 8.375, 22.993], [3.656, 6.557, 19.633], [3.365, 10.127, 21.905], [4.736, 10.127, 23.377], [8.915, 8.447, 17.952], [1.921, 10.125, 23.426], [10.343, 1.435, 16.001], [3.833, 8.52, 17.961], [5.089, 1.483, 19.379], [6.254, 6.57, 19.606], [9.983, 6.625, 23.36], [4.736, 6.626, 23.382], [8.818, 2.868, 19.618], [5.187, 8.249, 19.395], [8.781, 6.413, 16.316], [2.534, 6.744, 17.888], [4.078, 6.678, 16.47], [-0.039, 4.987, 19.385], [8.613, 3.125, 21.886], [10.176, 1.3, 19.294], [2.249, 1.377, 21.611], [10.024, 4.873, 21.408], [8.85, 10.208, 19.776], [2.251, 8.378, 21.612], [4.775, 4.879, 21.423], [1.024, 6.683, 19.526], [9.98, 10.13, 23.359], [7.496, 1.374, 21.607], [9.299, 5.219, 14.282], [7.525, 10.03, 17.921], [9.072, 4.768, 17.968], [2.94, 6.786, 13.712], [6.152, 10.007, 19.441], [4.876, 8.602, 15.976], [8.736, 7.894, 14.242], [5.923, 3.058, 16.14], [0.177, 8.517, 13.949], [6.715, 6.022, 14.831], [2.512, 10.137, 18.039], [1.35, 8.412, 17.711], [1.022, 3.168, 15.925], [2.245, 3.188, 17.716], [8.988, 6.601, 19.768], [9.178, 0.806, 17.52], [8.914, 3.0, 16.143], [5.863, 9.697, 10.716], [3.855, 1.638, 17.688], [6.48, 5.046, 17.63], [4.554, 7.978, 14.225], [5.175, 5.018, 15.7], [4.903, 1.325, 15.918], [10.363, 7.704, 12.138], [1.295, 7.092, 14.867], [2.086, 5.779, 12.224]]}, "run_times": ["melt and quench of 2 cells with the learned potential PET-MAD, 64 runs (168 atoms): 4,384 to 7,392 s each on 4 vCPUs (AMD EPYC).", "r²SCAN relaxation, 128 runs (168 atoms): 112 to 1,447 s each on 16 vCPUs (AMD EPYC, Intel Xeon).", "HSE06 single point, 4 runs (168 atoms): 461 to 690 s each on 16 vCPUs (AMD EPYC, Intel Xeon)."]}